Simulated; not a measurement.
{"formula": "BaGa2As2", "space_group": "P2_1/c", "property": "orbital make-up of the electronic states", "method": {"name": "r²SCAN+rVV10, with Löwdin's projections of the states", "program": "our DFT code", "known_error": "In our tests on 61 crystals, our DFT code and VASP agreed within 0.05 eV on a centre and 1 point on a share nine times in ten, but another choice of orbitals often changes a share by 10 to 60% of itself, and typically moves a centre by 0.1 eV, or by 0.3 for an early metal's d and 0.7 for a metal's p."}, "notes": ["Our DFT code projects the states on free atoms' orbitals, made orthogonal by Löwdin's method, and our own script averages over energy, so counts and shares are approximate.", "A shell's centre is the mean energy of the middle 80% of its filled states, over all its element's atoms, and its marks are the means around their 10% and 90% points. Its count includes its share of the bonds, so a formally empty shell has one too.", "Energies are from the valence-band top, and states are counted down to −17 eV. A shell may have gaps between its marks, so its centre is a mean and needn't be a level. Weight in a distant band can pull a mark far out, and the centre too.", "The shares of the highest filled and the lowest empty state are means over any states that are degenerate with them. Those within 0.3 eV can differ, since a flatter band nearby can outweigh that state.", "The rest of the states lies in shells that aren't named, such as most elements' outer s, or in no orbital, as between the atoms. Most metals' empty p shells aren't projected on, so their neighbours' counts and shares take in part of that weight.", "The empty d shell of Ba is projected on for the shares, and not for the counts.", "The d shell of Ba is wide enough to take in part of the neighbours' states, so its weight in the filled states can be too high.", "These states are calculated without spin–orbit coupling, which would split Ba 5p.", "The remaining notes are on the crystal's structure and ground state.", "The gap in r²SCAN+rVV10 is typically 20 to 30% too narrow, by our tests."], "caution": "The crystal's structure or ground state is in some doubt; see the notes after the results.", "values": {"filled_shells": {"Ba 5p": {"electrons_per_atom": 6.0, "centre_eV": -13.52, "lower_mark_eV": -13.7, "upper_mark_eV": -12.6}, "Ga 4s": {"electrons_per_atom": 1.1, "centre_eV": -6.37, "lower_mark_eV": -11.4, "upper_mark_eV": -2.7}, "Ga 4p": {"electrons_per_atom": 2.0, "centre_eV": null, "lower_mark_eV": null, "upper_mark_eV": -0.9}, "As 4s": {"electrons_per_atom": 1.6, "centre_eV": -10.21, "lower_mark_eV": -12.4, "upper_mark_eV": -5.3}, "As 4p": {"electrons_per_atom": 4.0, "centre_eV": -2.34, "lower_mark_eV": -5.8, "upper_mark_eV": -0.7}}, "shares_within_0.3_eV_of_the_valence_band_top_percent": {"As 4p": 59, "Ga 4p": 24, "Ba 5d": 9, "Ga 4s": 4, "As 4s": 1, "the rest": 3}, "shares_within_0.3_eV_of_the_conduction_band_bottom_percent": {"Ba 5d": 32, "Ga 4p": 20, "Ga 4s": 18, "As 4p": 14, "As 4s": 6, "the rest": 9}, "shares_of_the_highest_filled_state_percent": {"As 4p": 61, "Ga 4p": 28, "Ba 5d": 4, "Ga 4s": 4, "the rest": 3}, "shares_of_the_lowest_empty_state_percent": {"Ga 4s": 30, "Ba 5d": 24, "Ga 4p": 16, "As 4p": 14, "As 4s": 5, "the rest": 11}}, "structure": {"cell": {"a": 7.475, "b": 9.888, "c": 7.627, "beta": 115.39}, "sites": [["Ba", "4e", 0.0867, 0.1009, 0.2808], ["Ga", "4e", 0.4378, 0.0137, 0.7593], ["Ga", "4e", 0.4446, 0.7101, 0.8691], ["As", "4e", 0.2351, 0.6805, 0.0488], ["As", "4e", 0.2881, 0.1106, 0.9695]], "relaxed_in": "r²SCAN+rVV10", "starting_structure": "a measured one from the Crystallography Open Database"}, "ground_state": {"method": "r²SCAN+rVV10", "program": "our DFT code", "energy_above_hull_meV_per_atom": 0, "magnetic_order": "none"}, "notes_on_the_results": {"notes": ["Part of Ga 4p lies far down, among the s bands, which pull its lower mark down to −11.2 eV, and can pull its centre too, which comes out at −4.11 eV, so neither is given as a value.", "The highest energy at which Ba 5p holds most of the states is −13.29 eV, and the next band begins 0.95 eV above that.", "The remaining notes are on the crystal's structure and ground state.", "Learned potentials relaxed some other structures of this formula and put them higher, and DFT didn't calculate them, so one may still be lower."]}, "run_times": {"this_property": ["Our DFT code, r²SCAN+rVV10 single point with density of states, 2 runs (20 atoms, 48 k-points, 384-point k-mesh for the density of states): 90 s to 1.7 min each on 16 vCPUs (AMD EPYC).", "Of these, the runs added for the analysis of the shells (methods run: r²SCAN+rVV10) used 24 vCPU-minutes.", "Of these, the runs added for the analysis of the band edges (methods run: r²SCAN+rVV10) used 27 vCPU-minutes.", "A calculation may also rest on runs that weren't added for it."]}}